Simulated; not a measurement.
{"formula": "Pd2HfAl", "space_group": "Fm-3m", "property": "surface energy and work function", "of": {"face": "(1 1 0)", "termination": "Pd2HfAl, with Pd2HfAl at 2.26 Å beneath it as cut"}, "method": {"name": "r²SCAN on a slab", "program": "dft", "known_error": "In our r²SCAN tests, work functions were 0.2 eV too low on average and up to 0.7 (37 faces of 16 crystals), and five elements' mean surface energies within 21% of measurement; compounds' are untested."}, "notes": ["The surface stress is rough: in our test on one face of a metal, it went from 0.8 to 1.9 N/m with the mesh and the thickness.", "The cut breaks 13.9 Hf–Al (3.19 Å), 13.9 Pd–Al (2.77 Å), 13.9 Pd–Hf (2.77 Å) and 13.9 Pd–Pd (3.19 Å) bonds per nm², for the two new faces together.", "The slab is bare and stoichiometric. A learned potential (PET-OMat) chose its cut and starting positions, from which r²SCAN relaxed it. A reconstruction may have been missed, and no other thickness was tried.", "The values leave out spin–orbit coupling."], "values": {"surface_energy_J_per_m2": 1.59, "work_function_eV": 4.15, "tensile_surface_stress_averaged_over_directions_N_per_m": 3.6, "outer_atoms_move_out_from_slab_middle_A": {"Pd": -0.1, "Hf": 0.08, "Al": -0.06}}, "structure": {"cell": {"a": 6.386}, "sites": [["Pd", "8c", 0.25, 0.25, 0.25], ["Hf", "4a", 0, 0, 0], ["Al", "4b", 0.5, 0.5, 0.5]], "relaxed_in": "r²SCAN", "starting_structure": "a calculated one from the Materials Project", "slab": {"atoms": 28, "thickness_A": 15.8, "surface_cell": {"a": 4.52, "b": 6.39, "gamma": 90.0}}}, "ground_state": {"method": "r²SCAN", "program": "dft", "energy_above_hull_meV_per_atom": 0, "magnetic_order": "none"}, "run_times": {"this_property": ["The learned potential PET-OMat, first guess at the structure, which DFT may not use (4 atoms): 17 s on 4 vCPUs (Intel Xeon).", "The learned potential PET-OMat, screening and relaxations of candidate slabs, 3 runs (at most 112 atoms): from 33 s (1 face) to 99 s (8 faces) on 16 vCPUs, summing to 2.9 min.", "r²SCAN relaxation in a fixed cell, 5 runs (cell with vacuum): from 17 s (16 atoms, 64 k-points, 6 steps) to 49 s (32 atoms, 40 k-points, 6 steps) on 16 vCPUs (AMD EPYC), summing to 2.5 min.", "r²SCAN single point, 4 runs (cell with vacuum): from 23 s (20 atoms, 144 k-points) to 40 s (32 atoms, 84 k-points) on 16 vCPUs (AMD EPYC), summing to 2.0 min.", "r²SCAN single point, 5 runs: from 26 s (4 atoms, 2,592 k-points) to 85 s (8 atoms, 1,512 k-points) on 4 vCPUs (AMD EPYC), summing to 3.8 min.", "Together these used 2.3 vCPU-hours.", "These runs were for 5 cuts of its faces together."]}}